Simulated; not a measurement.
{"formula": "Y6RhTe2", "space_group": "P-62m", "property": "relaxed structure and formation energy", "method": {"name": "r²SCAN+rVV10", "program": "dft", "known_error": "On compounds with a large volume per atom in our tests, it missed measured formation enthalpies by 0.06 eV per atom and volumes by 1.7% on average. Its competing phases and elements may have used any of our builds. Put on one zero, their energies agreed within 0.13 meV per atom in nine of ten, but about one magnetic run in fifty ended in another state."}, "notes": ["A learned potential took the relaxation's first steps, and DFT finished it. No distortion of lower symmetry was looked for, except any that an order of spins or orbitals brings, so the crystal may be unstable against one.", "The values with spin–orbit coupling rest on a further run, with no atom moved and the spins started along c. All the others leave it out.", "The hull is built from a list of measured and predicted phases of these elements, in the same method. Most of those were relaxed by a learned potential and then loosely by DFT, which in a few left the potential's cell as it was.", "In our tests the cohesive energies of 22 transition metals missed by 0.4 eV per atom on average, and a compound carries its elements' errors in proportion.", "The states at the Fermi level are averaged over about 0.1 eV.", "A label such as Y1 counts that element's sites, in the structure's order.", "The formation energy is relative to hcp Y (ferromagnetic in r²SCAN+rVV10, unlike the real metal; the moments lower that metal by about 40 meV per Y atom), fcc Rh and trigonal Te."], "caution": "Some of these results are doubtful; see the notes after them.", "values": {"formation_energy_eV_per_atom": -0.929, "energy_above_hull_meV_per_atom": 16, "cohesive_energy_eV_per_atom": 5.03, "band_gap_eV": 0.0, "states_at_fermi_level_per_eV_per_atom": 0.78, "unenhanced_sommerfeld_coefficient_mJ_per_K2_per_mol_of_atoms": 1.84, "density_g_per_cm3": 6.17, "volume_Å3_per_atom": 26.67, "magnetic_order": "ferromagnetic", "kind_of_order_is_decided_in_this_method": false, "net_moment_μB_per_formula_unit": 0.88, "formation_energy_with_spin_orbit_eV_per_atom": -0.924, "band_gap_with_spin_orbit_eV": 0.0, "states_at_fermi_level_with_spin_orbit_per_eV_per_atom": 0.77, "dimensions_of_bonding": 3, "is_polar": false, "nearest_neighbours_Å": {"Y–Rh": 2.83, "Y–Te": 3.23}, "neighbours": {"Y1": "4 Te at 3.24 Å, 1 Rh at 3.32 Å and 6 Y (4 at 3.52 and 2 at 3.60 Å)", "Y2": "2 Rh at 2.83 Å (90° apart), 2 Te at 3.23 Å and 8 Y (2 at 3.48, 4 at 3.52 and 2 at 3.60 Å)", "Rh": "9 Y (6 at 2.83 and 3 at 3.32 Å)", "Te": "9 Y (3 at 3.23 and 6 at 3.24 Å)"}, "shortest_distances_of_other_pairs_Å": {"Rh–Rh": 3.99}, "lowest_mixture_of_other_formulas": [{"formula": "Y7Rh2Te2", "space_group": "Imm2", "share_of_atoms": 0.611, "formation_energy_eV_per_atom": -0.96, "structure_is_by_analogy": true}, {"formula": "Y8Te3", "space_group": "C2/m", "share_of_atoms": 0.349, "formation_energy_eV_per_atom": -0.882, "structure_is_from": "the Materials Project"}, {"formula": "Y3Te2", "space_group": "Pnma", "share_of_atoms": 0.04, "formation_energy_eV_per_atom": -1.281, "structure_is_from": "Alexandria"}], "energy_above_that_mixture_meV_per_atom": 16}, "structure": {"cell": {"a": 8.331, "c": 3.993}, "sites": [["Y", "3f", 0.399, 0, 0], ["Y", "3g", 0.759, 0, 0.5], ["Rh", "1a", 0, 0, 0], ["Te", "2d", "1/3", "2/3", 0.5]], "relaxed_in": "r²SCAN+rVV10", "before_relaxation": {"source": "a calculated one from the Alexandria database", "space_group": "P-62m", "cell": {"a": 8.404, "c": 3.986}, "sites": [["Y", "3f", 0.3997, 0, 0], ["Y", "3g", 0.7575, 0, 0.5], ["Rh", "1a", 0, 0, 0], ["Te", "2d", "1/3", "2/3", 0.5]]}}, "notes_on_the_results": {"notes": ["Through its 4 Te, Y1 shares edges with 8 Y, and corners with 16 Y (Y–Te–Y 66 to 142°). Through its 2 Te, Y2 shares edges with 2 Y, and corners with 12 Y (Y–Te–Y 66 to 142°). That count leaves out Rh.", "Another structure of this formula, one from the Materials Project in space group Pnma, lies 12 meV per atom below the crystal. That structure has a formation energy of −0.941 eV per atom and 27.8 Å³ per atom, and is listed with 36 atoms in its primitive cell. On its own mesh of k-points, that structure's gap is zero in r²SCAN+rVV10 (a full calculation may find another magnetic order, and a gap that differs by about 1 eV). The Materials Project or the COD lists a sample in that space group.", "The relaxed crystal is itself among the listed phases, one built by analogy.", "The magnetic order is undecided, since the lowest states are too close to rank with confidence. DFT often gives a metal weak moments that the real one lacks, so this one's may not be real."]}, "run_times": {"relaxation_and_ground_state": ["The learned potential PET-MAD, first guess at the structure, which DFT may not use (9 atoms): 18 s on 4 vCPUs (AMD EPYC).", "r²SCAN+rVV10 single point, 6 runs (9 atoms): from 11 s (225 k-points, light settings) to 29 s (250 k-points, spin-polarised, light settings) on 4 vCPUs (AMD EPYC), summing to 2.2 min.", "r²SCAN+rVV10 single point, 8 runs (spin-polarised): from 18 s (9 atoms, 360 k-points, light settings) to 2.0 min (18 atoms, 162 k-points, light settings) on 16 vCPUs, summing to 5.9 min.", "r²SCAN+rVV10 relaxation (9 atoms, 225 k-points, spin-polarised, 6 steps): 29 s on 16 vCPUs (Intel Xeon).", "r²SCAN+rVV10 single point with band energies (9 atoms, 468 k-points, bands at 108 k-points, spin-polarised): 41 s on 16 vCPUs (AMD EPYC).", "r²SCAN+rVV10 single point with density of states (9 atoms, 128 k-points, 1,024-point k-mesh for the density of states, spin-polarised): 20 s on 16 vCPUs (AMD EPYC).", "r²SCAN+rVV10+SOC single point with density of states (9 atoms, 128 k-points, 1,024-point k-mesh for the density of states): 50 s on 16 vCPUs (AMD EPYC).", "Together these used 2.4 vCPU-hours."]}}